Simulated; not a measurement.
{"formula": "CrGeSe4", "space_group": "C2/m", "property": "electric field gradients and quadrupole couplings", "method": {"name": "r²SCAN+rVV10", "program": "dft", "known_error": "In our tests on 74 crystals, none a known magnet or with a U, 83 quadrupole couplings lay typically 10% from the measured ones, but small ones can be far off, and in four salts with nearly degenerate d orbitals Fe's Mössbauer splittings were mostly 1.6 to 3 times too large."}, "notes": ["The gradients are for atoms at rest. Vzz is the tensor's principal value of largest size. A coupling is the size of eQVzz/h, for the isotope's tabulated quadrupole moment Q (Stone, IAEA, INDC(NDS)-0833, 2021). A site's number counts its element's sites in the structure's order.", "The gradients are those of the magnetic state, whose order, uneven filling of the orbitals or slight distortion can give a site a gradient or an asymmetry that the structure's symmetry forbids. Where it makes a site's atoms differ, the largest is given. An NQR line leaves out the hyperfine field of that order, which would split it.", "The remaining notes are on the crystal's structure and ground state.", "Without a U, r²SCAN+rVV10 can turn an insulating sulfide or selenide with moments into a metal, as r²SCAN did GaV₄S₈ in our tests, though most such metals had no gap in HSE06 either.", "r²SCAN+rVV10 can give a metal moments that are too large, or that the real one lacks, and can choose the wrong order."], "caution": "Some of these results are doubtful; see the notes after them.", "values": {"sites": {"Cr": {"Vzz_1e21_V_per_m2": -1.76, "asymmetry": 0.9, "Vzz_axis": "at 51° to its shortest bond (to Se)", "isotope": "53Cr", "quadrupole_coupling_size_MHz": 6.37, "highest_NQR_line_MHz": 3.59}, "Ge": {"Vzz_1e21_V_per_m2": 0.5, "asymmetry": 0.16, "isotope": "73Ge", "quadrupole_coupling_size_MHz": 2.38, "highest_NQR_line_MHz": 0.395}, "Se1": {"Vzz_1e21_V_per_m2": -16.0, "asymmetry": 0.85}, "Se2": {"Vzz_1e21_V_per_m2": -11.7, "asymmetry": 0.8}}}, "structure": {"cell": {"a": 12.011, "b": 3.482, "c": 6.366, "beta": 101.13}, "sites": [["Cr", "2a", 0, 0, 0], ["Ge", "2d", 0, 0.5, 0.5], ["Se", "4i", 0.124, 0, 0.3617], ["Se", "4i", 0.3782, 0, 0.126]], "relaxed_in": "r²SCAN+rVV10", "starting_structure": "a calculated one from the Alexandria database"}, "ground_state": {"method": "r²SCAN+rVV10", "program": "dft", "energy_above_hull_meV_per_atom": 90, "magnetic_order": "antiferromagnetic"}, "notes_on_the_results": {"notes": ["By Löwdin's projections, Cr's d orbitals hold 4.80 electrons, and dxy + dx²−y² − (dxz + dyz)/2 − dz² is −0.03, with z along the axis of Vzz. These counts move charge from anions to cations, so they compare only between sites with like neighbours, and to about 0.03 electron. A positive imbalance makes Vzz more positive, but uneven p orbitals, which aren't counted, often outweigh it.", "At Ge, Se1 and Se2, a coarser mesh of k-points may change the gradient by up to a quarter, or by 0.04 × 10²¹ V/m² where it is small.", "Where the asymmetry is near 1, Vzz's sign and axis say little."]}, "run_times": {"this_property": ["r²SCAN+rVV10 single point with electric field gradients, 2 runs (12 atoms, spin-polarised): 42 s (384 k-points) and 2.0 min (768 k-points) on 16 vCPUs.", "r²SCAN+rVV10 single point (12 atoms, 384 k-points, spin-polarised): 81 s on 16 vCPUs (Intel Xeon).", "Together these used 65 vCPU-minutes."]}}